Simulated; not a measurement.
{"material": "amorphous Ta₅₂Al₃₅Zr₁₃ oxide", "family": "amorphous high-κ oxides", "design": {"base": "Ta", "second": "Zr", "second_percent": 13, "third": "Al", "third_percent": 35, "fourth": null, "fourth_percent": 0, "nitrogen": 0}, "nominal_atomic_percent": {"Al": 11.35, "O": 67.59, "Ta": 16.86, "Zr": 4.21}, "method": "One cell of this glass, which learned potentials quenched from the melt and DFT then relaxed. One cell's values scatter about the glass's. Springs kept the hot anions from pairing. So fast a quench leaves more disorder than a real glass has, and the composition may really crystallise or unmix. VASP then calculated the cells in r²SCAN+rVV10 at one k-point, without spin. A cell counts as relaxed if no force is over 0.15 eV/Å. A learned potential proposes how the ions follow a strain or a field, and directions in which it slides are pinned. That can leave one cell's modulus a fifth too high. The moduli are Voigt's averages, an upper bound. Neighbours are counted within 1.32 times the cation's usual distance to its three nearest anions, and their means are over the cations. The mean bond length averages each kind of bond's median. The formation energy is from the elements' crystals and molecules, whose runs had their own cutoff and k-meshes, with no correction. The electrons' responses are plain r²SCAN's. The spectrum is of independent electrons on a finer mesh, with the empty bands raised by HSE06's shift. Tauc's line is fitted where α is 30,000 to 200,000 per cm, and no gap is given where it ends well below the cells' lowest transitions. The index is at 633 nm, from ε∞ in a finite field, with that spectrum's dispersion.", "check_against_measurements": {"summary": "Against measurements on dense films and bulk glasses of oxides and oxynitrides, this method's mean error, and its root-mean-square error in a change, were: density 1% low and 5% (45 cases); Young's modulus 18% low and 21% (29 cases); index 1% high and 3% (34 cases); dielectric constant κ 3% low and 37% (76 cases); Tauc gap 13% low and 23% (31 cases, and 1 with no value). Over amorphous materials of all sorts, they were 1% high and 2% for 50 bond lengths, and 1% high and 13% for 53 coordination numbers. No formation energy or thermal conductivity was compared.", "properties": {"density": {"bar": "met", "least_change_taken_as_resolved": "12%"}, "Young's modulus": {"bar": "missed, with an error in a change of 21% (23% among films), against a bar of 11% and 64% for predicting no change", "least_change_taken_as_resolved": "26%"}, "refractive index": {"bar": "missed, with an error in a change of 4.1% among films, against a bar of 3.5% and 19% for predicting no change", "least_change_taken_as_resolved": "7%"}, "dielectric constant κ": {"bar": "missed, with an error in a change of 37% (45% among films), against a bar of 15% and 90% for predicting no change", "least_change_taken_as_resolved": "57%"}, "Tauc gap": {"bar": "missed, with an error in a change of 23%, against a bar of 9% and 39% for predicting no change", "least_change_taken_as_resolved": "26%"}, "mean bond length": {"bar": "missed, with an error in a change of 2.7% among films, against a bar of 2% and 22% for predicting no change", "least_change_taken_as_resolved": "4%"}, "mean coordination number": {"bar": "missed, with an error in a change of 13% (15% among films), against a bar of 10% and 69% for predicting no change", "least_change_taken_as_resolved": "17%"}}}, "atoms_in_the_cell": {"Al": 11, "O": 67, "Ta": 17, "Zr": 4}, "density_g_per_cm3": 6.415, "youngs_modulus_gpa": 98.374, "mean_coordination": 5.375, "mean_bond_length_angstrom": 1.943, "formation_energy_ev_per_atom": -3.122, "static_dielectric_constant": 15.258, "refractive_index": 1.993, "tauc_gap_ev": 4.935, "bulk_modulus_gpa": 77.012, "shear_modulus_gpa": 38.215, "electronic_dielectric_constant": 3.84, "hse06_gap_between_levels_at_gamma_ev": 4.919, "failures": [], "structure_from_the_learned_potential": {"cubic_cell_side_angstrom": 10.956, "positions_angstrom": {"Al": [[2.805, 2.064, 3.915], [10.354, 7.358, 3.311], [8.631, 3.876, 10.337], [3.941, 3.379, 1.63], [6.454, 4.587, 1.79], [9.57, 4.407, 2.066], [3.978, 6.658, 1.991], [4.616, 9.154, 3.452], [3.205, 3.174, 7.27], [1.036, 7.424, 9.665], [7.292, 9.96, 2.111]], "O": [[8.822, 7.165, 7.099], [4.176, 3.092, 3.45], [0.757, 1.445, 10.269], [2.73, 0.533, 7.909], [6.859, 8.674, 0.979], [10.328, 8.382, 9.361], [9.91, 10.247, 0.573], [0.064, 1.504, 2.346], [2.337, 6.149, 10.213], [6.42, 9.38, 3.565], [3.844, 10.073, 2.214], [2.417, 3.802, 0.604], [8.689, 7.933, 3.466], [8.561, 4.226, 7.011], [6.786, 6.203, 2.438], [4.37, 9.816, 5.038], [6.224, 0.838, 9.496], [0.25, 8.836, 2.907], [6.12, 1.153, 4.641], [6.543, 0.364, 1.348], [4.606, 9.642, 9.932], [2.32, 0.482, 4.491], [9.926, 3.323, 9.244], [4.635, 5.057, 1.689], [8.154, 4.504, 1.028], [1.761, 8.988, 10.248], [1.334, 7.358, 7.924], [6.182, 7.762, 5.631], [10.563, 4.115, 5.517], [5.961, 5.595, 7.752], [1.517, 3.103, 7.738], [10.673, 9.147, 6.004], [3.475, 0.673, 10.652], [1.427, 10.723, 1.084], [2.16, 9.534, 6.432], [7.044, 3.404, 9.552], [8.532, 5.61, 9.57], [5.601, 3.018, 0.91], [2.835, 1.888, 2.017], [8.769, 10.52, 2.801], [4.253, 2.594, 8.625], [4.672, 7.421, 3.42], [10.859, 6.846, 5.002], [4.058, 8.009, 0.757], [0.008, 3.771, 1.052], [10.48, 0.429, 4.485], [10.705, 5.414, 7.61], [0.023, 6.443, 10.774], [5.294, 4.963, 5.106], [2.232, 6.342, 2.07], [8.098, 5.828, 4.826], [2.738, 7.059, 5.43], [3.535, 4.899, 7.304], [7.281, 8.319, 9.256], [8.538, 2.134, 0.178], [5.54, 6.389, 10.328], [6.18, 2.877, 6.573], [10.212, 1.915, 6.376], [9.387, 3.28, 3.374], [3.557, 2.211, 5.79], [4.168, 7.416, 8.007], [8.171, 10.506, 6.362], [10.53, 5.872, 2.365], [5.06, 0.034, 7.116], [10.482, 10.899, 8.183], [6.767, 3.605, 3.284], [1.369, 3.046, 4.041]], "Ta": [[3.15, 9.887, 0.5], [1.235, 2.118, 0.949], [7.042, 7.208, 3.932], [1.191, 5.434, 0.849], [5.785, 8.223, 10.511], [10.635, 2.422, 4.4], [3.23, 0.068, 6.08], [5.667, 3.135, 4.641], [8.82, 7.306, 8.939], [6.9, 4.037, 7.792], [10.697, 3.501, 7.596], [10.553, 10.508, 2.373], [6.775, 1.704, 0.122], [1.276, 7.903, 6.21], [4.368, 0.748, 8.927], [9.58, 5.719, 5.987], [9.985, 10.811, 6.383]], "Zr": [[0.204, 10.41, 10.038], [6.333, 10.447, 5.561], [4.008, 5.859, 9.043], [4.592, 6.534, 6.128]]}}, "structure_relaxed_by_dft": {"cubic_cell_side_angstrom": 10.758, "positions_angstrom": {"Al": [[2.849, 2.061, 3.909], [9.895, 7.293, 3.281], [8.491, 3.595, 10.166], [3.818, 3.354, 1.668], [6.224, 4.863, 1.324], [9.164, 4.301, 2.113], [3.679, 6.628, 2.058], [4.139, 9.047, 3.76], [3.391, 3.058, 7.311], [1.017, 7.279, 9.294], [6.786, 9.836, 2.066]], "O": [[8.765, 7.004, 6.873], [4.24, 3.133, 3.51], [0.8, 1.478, 10.016], [2.576, 10.714, 7.73], [6.564, 8.641, 0.829], [10.268, 8.28, 8.91], [9.574, 10.052, 0.466], [0.015, 1.505, 2.335], [2.051, 5.931, 9.982], [6.032, 9.213, 3.551], [3.357, 9.484, 2.267], [2.277, 3.769, 0.635], [8.282, 7.873, 3.646], [8.601, 3.935, 6.701], [6.526, 6.333, 2.303], [4.304, 10.753, 4.423], [6.171, 0.524, 9.357], [0.019, 8.729, 2.831], [6.549, 1.552, 4.599], [5.977, 0.484, 1.44], [4.512, 9.299, 9.715], [1.742, 0.768, 4.603], [9.78, 3.085, 9.065], [4.326, 5.065, 1.627], [7.979, 4.525, 0.848], [1.651, 8.723, 10.149], [1.679, 7.5, 7.66], [5.754, 7.942, 5.68], [0.017, 4.112, 5.53], [6.4, 5.769, 7.461], [1.723, 3.202, 7.818], [0.37, 9.294, 6.018], [3.392, 0.517, 10.465], [1.286, 10.587, 1.03], [2.873, 8.925, 5.226], [6.877, 3.126, 9.322], [8.312, 5.141, 9.136], [5.308, 3.134, 0.656], [2.911, 1.802, 2.036], [8.3, 10.396, 2.646], [4.182, 2.172, 8.586], [4.392, 7.321, 3.476], [10.742, 6.804, 4.856], [3.954, 7.589, 0.567], [10.59, 3.68, 1.033], [9.976, 0.471, 4.341], [10.538, 5.437, 7.645], [10.481, 6.324, 10.327], [5.6, 5.343, 4.887], [1.928, 6.324, 1.988], [8.089, 5.662, 4.582], [2.83, 6.306, 5.61], [3.966, 4.67, 7.726], [7.381, 7.824, 9.178], [8.239, 1.99, 0.346], [5.804, 5.858, 10.48], [5.926, 3.214, 6.439], [10.403, 1.853, 6.284], [9.271, 3.3, 3.53], [3.4, 2.114, 5.806], [4.442, 7.015, 8.607], [8.074, 10.143, 6.142], [10.087, 5.842, 2.25], [4.93, 10.652, 6.855], [9.997, 0.11, 8.124], [6.719, 3.834, 2.868], [1.492, 3.183, 3.705]], "Ta": [[3.031, 9.545, 0.469], [1.256, 2.002, 0.942], [6.601, 7.033, 3.978], [0.866, 5.363, 0.813], [5.735, 7.811, 10.18], [10.671, 2.382, 4.312], [2.98, 0.092, 5.882], [5.882, 3.368, 4.401], [8.952, 6.874, 8.739], [6.999, 4.074, 7.688], [10.699, 3.461, 7.529], [10.101, 10.382, 2.3], [6.457, 1.66, 0.092], [1.533, 7.614, 5.861], [4.353, 0.331, 8.731], [9.467, 5.548, 5.8], [9.865, 10.642, 6.269]], "Zr": [[0.123, 10.24, 9.811], [6.295, 10.486, 5.286], [3.954, 5.399, 9.602], [4.713, 6.43, 6.494]]}}, "run_times": ["melt and quench on the learned potential PET-MAD-S 1.6 (with VASP's single points, to correct its pressure), 6 runs (98 to 102 atoms): 7,859 to 9,002 s each on 4 vCPUs (AMD EPYC).", "r²SCAN+rVV10 relaxation in VASP, 6 runs (98 to 102 atoms): 445 to 1,576 s each on 16 vCPUs (AMD EPYC, Intel Xeon).", "r²SCAN response to a field in VASP, 4 runs (98 to 102 atoms): 1,772 to 3,295 s each on 16 vCPUs (AMD EPYC).", "r²SCAN+rVV10 force constants in VASP, 4 runs (98 to 102 atoms): 566 to 738 s each on 16 vCPUs (AMD EPYC).", "r²SCAN+rVV10 elastic constants in VASP, 6 runs (98 to 102 atoms): 838 to 2,524 s each on 16 vCPUs (AMD EPYC, Intel Xeon).", "HSE06 levels in VASP, 4 runs (98 to 102 atoms): 187 to 270 s each on 16 vCPUs (AMD EPYC).", "r²SCAN optical spectrum in VASP, 4 runs (98 to 102 atoms): 585 to 931 s each on 16 vCPUs (AMD EPYC)."]}